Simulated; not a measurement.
{"formula": "Rb4U3Si4O17", "space_group": "C2/m", "property": "altermagnetism and spin splitting", "method": {"name": "r²SCAN+U (U = 1 eV on uranium)", "program": "dft", "known_error": "Its classing of a given order agreed with a second analysis for all 137 antiferromagnets in our tests, so it is as sure as the calculated order and structure."}, "notes": ["The values leave out spin–orbit coupling.", "The remaining notes are on the crystal's structure and ground state.", "The moments on uranium are the spins alone, without the orbital moment, which opposes the spin and is usually as large or larger. The real moments on uranium, and their order, may be quite different, or they may vanish.", "In our tests on UO₂, CeO₂ and CeF₃, the gap in r²SCAN+U was about 1 to 3 eV too narrow (against the measured gaps in Chen and Kaltsoyannis, J. Phys. Chem. C 126, 11426, 2022; Lukens et al., Chemical Science, 2023; and Itoh et al., Journal of Luminescence, 2009).", "With spin–orbit coupling a gap in r²SCAN+U is usually too narrow, so it needn't be nearer the real one than the gap without.", "r²SCAN+U can choose the wrong magnetic order, or give one to a crystal that really has none."], "caution": "The crystal's structure or ground state is in some doubt; see the notes after the results.", "values": {"is_altermagnet": false, "largest_spin_moment_within_a_sphere_μB": 1.64}, "structure": {"cell": {"a": 11.516, "b": 7.557, "c": 11.747, "beta": 108.05}, "sites": [["Rb", "4i", 0.3042, 0, 0.4817], ["Rb", "4i", 0.345, 0, 0.0674], ["U", "2a", 0, 0, 0], ["U", "4i", 0.0554, 0, 0.6869], ["Si", "8j", 0.1578, 0.2951, 0.2365], ["O", "2c", 0, 0, 0.5], ["O", "4i", 0.1074, 0, 0.8667], ["O", "4i", 0.3932, 0, 0.7844], ["O", "8j", 0.0871, 0.2001, 0.3203], ["O", "8j", 0.1281, 0.2061, 0.1054], ["O", "8j", 0.197, 0.2024, 0.69]], "relaxed_in": "r²SCAN+U (U = 1 eV on uranium)", "starting_structure": "a guess, made by putting other elements into another crystal's structure, and relaxing or resizing it with learned potentials"}, "ground_state": {"method": "r²SCAN+U", "program": "dft", "energy_above_hull_meV_per_atom": 11, "magnetic_order": "antiferromagnetic"}, "notes_on_the_results": {"notes": ["In the calculated order, spins are parallel out to 3.92 Å, and opposed in all of the U2–U2 pairs at 4.18 Å. An element's sites are numbered as they come in the structure. The real crystal's pattern can be another.", "It isn't an altermagnet, since a translation takes one spin's atoms to the other's, which makes the two spins' bands the same at every k-point. None of the orders that were searched is one.", "The remaining notes are on the crystal's structure and ground state.", "The ground state's band edges weren't searched for again with spin–orbit coupling, so its gap with that may be too wide."]}}